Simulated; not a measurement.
{"formula": "Sr3Nb2MoO9", "space_group": "P-3m1", "property": "Bader charges", "method": {"name": "r²SCAN+U (U = 2.7 eV on Mo), with Bader's analysis of the density", "program": "our DFT code", "known_error": "In our tests on over 100 crystals, our DFT code's and VASP's mean charges of an element differed by 0.01 e in the median, and by about 0.3 e at most, in perchlorates, where our DFT code's match a calculation with all the electrons."}, "notes": ["A Bader charge is not an oxidation state: in a salt it's usually smaller, and in an alloy it also counts how the atoms share the space.", "Our own script averages the atoms' charges, and gives any maximum of the density on a bond between two like atoms of a non-metal or metalloid to those atoms.", "Electrons between the atoms, as in an electride, count as an atom's unless the density has a maximum there.", "The remaining notes are on the crystal's structure and ground state.", "r²SCAN+U can choose the wrong magnetic order, or give one to a crystal that really has none."], "caution": "The crystal's structure or ground state is in some doubt; see the notes after the results.", "structure": {"cell": {"a": 5.714, "c": 7.017}, "sites": [["Sr", "1a", 0, 0, 0], ["Sr", "2d", "1/3", "2/3", 0.3379], ["Nb", "2d", "1/3", "2/3", 0.8313], ["Mo", "1b", 0, 0, 0.5], ["O", "3e", 0.5, 0, 0], ["O", "6i", 0.1697, 0.8303, 0.673]], "relaxed_in": "r²SCAN+U (U = 2.7 eV on Mo)", "starting_structure": "a calculated one from the Alexandria database"}, "values": {"mean_charges_e": {"Sr": 1.64, "Nb": 2.67, "Mo": 1.98, "O": -1.36}, "mean_basin_volumes_Å3": {"Sr": 16.7, "Nb": 9.1, "Mo": 11.4, "O": 13.2}}, "ground_state": {"method": "r²SCAN+U", "program": "our DFT code", "energy_above_hull_meV_per_atom": 52, "magnetic_order": "ferromagnetic"}, "notes_on_the_results": {"notes": ["The remaining notes are on the crystal's structure and ground state.", "The lowest calculated mixture of competing phases rests on the fitted energy of Mo, with which that metal's compounds are usually off by 0.1 eV for each of its atoms, and seldom by over 0.3. Alloys and other metal-rich compounds of Mo are left out in r²SCAN+U, and one of them might lower the mixture.", "The Mo ions lie on a symmetry axis and, by a rough count from the net moment, may have their d level partly filled. Uniform strains that split it led to no clearly lower state, but no run started from a Jahn–Teller distortion that alternates from ion to ion. So r²SCAN+U could have missed a gap that needs such a distortion, or an order of the orbitals or charges.", "The ground state's Fermi level lies about 0.8 eV above a gap of about 0.6 eV, with 1 electron between them for every 15 atoms.", "The crystal comes out as a metal with its U, which suits insulators: a U favours moments, and an order of charges or orbitals that would open a gap can be missed."]}, "run_times": {"this_property": ["Our DFT code, r²SCAN+U single point with Bader charges (15 atoms, 525 k-points, spin-polarised): 26 s on 16 vCPUs (AMD EPYC)."]}}